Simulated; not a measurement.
{"formula": "Cs3Cu2CdBr9", "space_group": "P-3m1", "property": "orbital make-up of the electronic states", "method": {"name": "r²SCAN+U+rVV10 (U = 3 eV on Cu), with Löwdin's projections of the states", "program": "our DFT code", "known_error": "In our tests on eleven compounds of Cr to Ni, VASP's U, which acts on other orbitals than our DFT code's, gave the d states 1 to 9 points more of the valence edge, in one made the lowest empty state another band's, and moved the d states' centre up by up to 0.4 eV and the anion's p down by up to 0.6 in the five where those were compared, while another choice of orbitals often changes a share by 10 to 60% of itself."}, "notes": ["Our DFT code projects the states on free atoms' orbitals, made orthogonal by Löwdin's method, and our own script averages over energy, so counts and shares are approximate.", "A shell's centre is the mean energy of the middle 80% of its filled states, over all its element's atoms, and its marks are the means around their 10% and 90% points. Its count includes its share of the bonds, so a formally empty shell has one too.", "In our tests against measurement (in arXiv:1505.05245 and arXiv:2007.11150), r²SCAN put the d states of Zn and Cd 1.6 to 3.2 eV too high.", "Energies are from the Fermi level, and states are counted down to −12 eV, or −17 for Cs 5p, Cd 4d and Br 4p. A shell may have gaps between its marks, so its centre is a mean and needn't be a level. Weight in a distant band can pull a mark far out, and the centre too.", "The U lowers the filled states of the shell that it acts on and raises the empty ones, so these figures depend on its size.", "Densities of states are of both spins, and are converged to about 5%, except beside narrow peaks and in dips. Those at the Fermi level are averaged over about 0.1 eV, so beside a steep edge they take in its tail.", "The empty d shell of Cs isn't projected on, though those of Ca, Sr and Ba are. So the other atoms' figures take in part of that weight, and can read up to about a fifth higher than they would beside one of those three.", "The rest of the states lies in shells that aren't named, such as most elements' outer s, or in no orbital, as between the atoms. Most metals' empty p shells aren't projected on, so their neighbours' counts and shares take in part of that weight.", "These states are calculated without spin–orbit coupling, which would split Br 4p and Cs 5p."], "caution": "The crystal's structure or ground state is in some doubt; see the notes after the results.", "structure": {"cell": {"a": 7.458, "c": 9.146}, "sites": [["Cs", "1a", 0, 0, 0], ["Cs", "2d", "1/3", "2/3", 0.3342], ["Cu", "2d", "1/3", "2/3", 0.8436], ["Cd", "1b", 0, 0, 0.5], ["Br", "3e", 0.5, 0, 0], ["Br", "6i", 0.1719, 0.8281, 0.6755]], "relaxed_in": "r²SCAN+U+rVV10 (U = 3 eV on Cu)", "starting_structure": "a calculated one from the Alexandria database"}, "values": {"filled_shells": {"Cs 5p": {"electrons_per_atom": 6.0, "centre_eV": -6.72, "lower_mark_eV": -6.8, "upper_mark_eV": -6.4}, "Cu 3d": {"electrons_per_atom": 9.6, "centre_eV": -2.84, "lower_mark_eV": -3.6, "upper_mark_eV": -1.3}, "Cd 4d": {"electrons_per_atom": 10.0, "centre_eV": -7.89, "lower_mark_eV": -8.0, "upper_mark_eV": -7.8}, "Br 4p": {"electrons_per_atom": 5.6, "centre_eV": -1.77, "lower_mark_eV": -4.0, "upper_mark_eV": -0.6}}, "states_at_the_fermi_level_per_eV_per_atom": 0.28, "mean_states_per_eV_per_atom_in_ranges_from_the_fermi_level": {"−1.5 to 0 eV": 1.18, "−0.3 to 0 eV": 0.3, "0 to 0.3 eV": 0.35, "0 to 1.5 eV": 0.089}, "shares_at_the_fermi_level_percent": {"Br 4p": 69, "Cu 3d": 28, "Cd 4d": 1, "the rest": 3}, "states_at_the_fermi_level_per_eV_per_atom_of_its_element": {"Cu 3d": 0.57, "Cd 4d": 0.026, "Br 4p": 0.32}}, "ground_state": {"method": "r²SCAN+U+rVV10", "program": "our DFT code", "energy_above_hull_meV_per_atom": 40, "magnetic_order": "none"}, "notes_on_the_results": {"notes": ["Within 1.5 eV of the Fermi level the density of states, per eV and atom and averaged over about 0.1 eV, is highest (2.56) at the lower end of that range. Within 1.5 eV of the Fermi level it is lowest (0.000) at +1.15 eV.", "The remaining notes are on the crystal's structure and ground state.", "The ground state's Fermi level lies about 0.4 eV below a gap of about 1.4 eV, with 2 holes between them for every 15 atoms.", "The crystal comes out as a metal with its U, which suits insulators: a U favours moments, and an order of charges or orbitals that would open a gap can be missed."]}, "run_times": {"this_property": ["Our DFT code, r²SCAN+U+rVV10 single point with density of states (15 atoms, 144 k-points, 700-point k-mesh for the density of states): 55 s on 16 vCPUs (Intel Xeon)."]}}